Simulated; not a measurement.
{"material": "amorphous AlYO₃ on monolayer MoS₂", "family": "amorphous insulators on monolayer channels", "design": {"channel": "MoS2", "host": "Y", "guest": "Al", "share": 0.5, "nitrogen": 0}, "what": "one periodic stack of amorphous AlYO₃ and monolayer MoS₂, with two interfaces", "formula": "Al24Mo12Y24H8O76S24", "method": "A stack is periodic, with one perfect trigonal prismatic sheet of 12 formula units between the two faces of a film of the insulator. The film was melted and quenched alone by the learned potential PET-MAD, with every mass set to 25 u, and four hydrogens on each face, which extra anions balance (two H₂O in an oxide). Restraints kept it within 21 Å, the anions apart, and each hydrogen on an anion near its face. That potential, with D3's dispersion, laid the sheet on the film and set the stack's height. Then r²SCAN+rVV10 relaxed its atoms for up to about eight steps at Γ, and r²SCAN at one other k-point lined up the sheet and the film's middle by the potentials at their atoms. The insulator's edges are medians over 6 cells of the glass alone, which PET-MAD quenched and r²SCAN relaxed. They are from PBE0 with 1/ε∞ of exact exchange, in one snapshot of PET-MAD's zero-point and 300 K vibrations. The sheet is cut from the 2H crystal, as r²SCAN+rVV10 relaxes that. Its edges are the free sheet's in HSE06, each moved as spin–orbit coupling moves r²SCAN's. The code is our DFT code, but for the crystal, the spin–orbit shifts and the glass's ε∞, which are VASP's.", "check_against_measurements": {"summary": "This method failed its check, against 20 barriers for holes by photoemission on MoS₂ and WS₂ of one or more layers. A change of insulator was 1.31 eV off (root mean square), where 0.5 was allowed and predicting no change gives 1.28. The values were 1.0 eV off, and the worst, one each of TiO₂ and ZnO, 2.5 eV. Three changes of channel on silica were 0.95 eV off, against 0.57. Six conduction edges by internal photoemission were from 0.4 eV too low to 1.4 eV too high. These figures are from before hydrogen was tethered to the anions in the melt. The channel's gap, which the barrier for electrons subtracts, is unchecked, as are the density, the permittivity and the bonds.", "properties": {}}, "caveats": ["The barriers rest on the dipoles of the film's faces, which the potential and the assumed amount of hydrogen set, and the standard errors leave that out. The potential feels no long-range field, and nothing keeps a film unpolarised. So a stack's barriers are for the film's middle, between faces whose own can differ by 2 eV. An insulator that is grown on a sheet may meet it quite differently, and its screening of the sheet's gap isn't included.", "A stack has a gap if r²SCAN gives it over 0.3 eV at its one k-point. The others are averaged in, and the mean is unsound if they are the majority.", "By our own rule, a cell is partly crystallised if its cations' strongest Bragg peak is over half a perfect crystal's. Glassy ones have 0.15 to 0.4 of it, and some lie between.", "The hybrid's gaps of these glasses can miss those of real films by about 2 eV either way. Silica's is 9.9 eV against a measured 8.9 (Afanas'ev and Stesmans, 2000).", "The quick quench leaves defects in some films, such as molecules of water, or silicon with under four anions."], "against_photoemission": "This very pair wasn't compared. In the check's Al₂O₃ on monolayer MoS₂, the insulator's conduction edge over the channel's valence edge is 0.31 eV above one group's measured value, and the barrier for holes is 0.61 eV below one group's measured value. In the check's Al₂O₃ on multilayer MoS₂, the barrier for holes is within 0.1 eV of the median of 2 series of measurements (whose values span 0.0 eV). In the check's Al₀.₅₇Hf₀.₄₃O₁.₇₂ on multilayer MoS₂, the barrier for holes is 0.18 eV below one group's measured value. In the check's Al₀.₇₁Hf₀.₂₉O₁.₆₅ on multilayer MoS₂, the barrier for holes is 0.25 eV below one group's measured value. This design may miss by another amount.", "this_stack": {"electron_barrier_ev": 3.012, "hole_barrier_ev": 1.317, "r2scan_gap_at_one_k_point_ev": 1.986}, "mean_of_all_stacks": {"electron_barrier_ev": 3.082, "hole_barrier_ev": 1.247, "percent_with_a_gap": 100.0}, "partly_crystallised": false, "strongest_bragg_peak_of_the_cations": 0.274, "closest_pair_across_without_hydrogen": {"atoms": "S–O", "angstrom": 2.75}, "hydrogens_on_no_anion": 0, "oxygens_with_two_or_more_hydrogens": 0, "quench_ps": 14.1, "structure_from_learned_potential": {"lattice_angstrom": [[11.0, 0.0, 0.0], [-5.5, 9.526, 0.0], [0.0, 0.0, 24.451]], "sites_fractional": [["Mo", 0.1705, 0.6568, 0.0653], ["S", 0.8376, 0.3233, 0.0006], ["S", 0.8375, 0.3265, 0.1278], ["Mo", 0.3375, 0.9919, 0.0653], ["S", 0.0059, 0.6577, 0.0001], ["S", 0.0026, 0.6567, 0.1274], ["Mo", 0.1712, 0.1593, 0.0644], ["S", 0.8395, 0.8269, 0.0018], ["S", 0.8367, 0.8256, 0.1259], ["Mo", 0.3369, 0.4904, 0.0654], ["S", 0.0045, 0.1597, 0.0009], ["S", 0.0051, 0.1598, 0.1284], ["Mo", 0.5042, 0.8241, 0.0659], ["S", 0.1716, 0.4914, 0.0017], ["S", 0.1704, 0.4905, 0.1288], ["Mo", 0.5046, 0.3257, 0.0639], ["S", 0.1725, 0.993, 0.0012], ["S", 0.1691, 0.9914, 0.1281], ["Mo", 0.6692, 0.6563, 0.0639], ["S", 0.3374, 0.3257, 0.0007], ["S", 0.3392, 0.3248, 0.1281], ["Mo", 0.839, 0.9946, 0.0646], ["S", 0.5008, 0.6572, 0.002], ["S", 0.5052, 0.6572, 0.1289], ["Mo", 0.6713, 0.1586, 0.0646], ["S", 0.3379, 0.8242, 0.0026], ["S", 0.337, 0.825, 0.1297], ["Mo", 0.8369, 0.4909, 0.0634], ["S", 0.5039, 0.1573, 0.0011], ["S", 0.5055, 0.1608, 0.1279], ["Mo", 0.0058, 0.8246, 0.0639], ["S", 0.6701, 0.4911, 0.9997], ["S", 0.6717, 0.4921, 0.1273], ["Mo", 0.0044, 0.325, 0.0648], ["S", 0.6704, 0.9903, 0.002], ["S", 0.6723, 0.9932, 0.1287], ["Al", 0.3846, 0.9825, 0.8681], ["O", 0.5418, 0.5906, 0.7416], ["O", 0.133, 0.3722, 0.7277], ["O", 0.3496, 0.7319, 0.7292], ["O", 0.534, 0.4927, 0.8568], ["Al", 0.559, 0.2022, 0.5706], ["O", 0.9769, 0.132, 0.7804], ["O", 0.9064, 0.1569, 0.6211], ["O", 0.1952, 0.0696, 0.7807], ["O", 0.6557, 0.7657, 0.8973], ["Y", 0.9791, 0.5956, 0.3806], ["Al", 0.8611, 0.7533, 0.6714], ["O", 0.6391, 0.9952, 0.7247], ["Al", 0.7721, 0.0981, 0.5731], ["Y", 0.6071, 0.167, 0.6945], ["Al", 0.6234, 0.9037, 0.8749], ["O", 0.1491, 0.5045, 0.5339], ["O", 0.397, 0.6887, 0.3068], ["Al", 0.3976, 0.4077, 0.4178], ["Y", 0.9113, 0.9164, 0.3648], ["Y", 0.5313, 0.4962, 0.6616], ["O", 0.2013, 0.8599, 0.883], ["Y", 0.2885, 0.1452, 0.6398], ["O", 0.1485, 0.0257, 0.3471], ["O", 0.7926, 0.4091, 0.3422], ["Al", 0.5761, 0.8215, 0.3177], ["O", 0.0162, 0.8257, 0.4226], ["O", 0.5634, 0.0933, 0.5116], ["Y", 0.3217, 0.8383, 0.2764], ["O", 0.6962, 0.9218, 0.5488], ["O", 0.7751, 0.8148, 0.4432], ["Y", 0.7159, 0.1817, 0.3397], ["O", 0.5658, 0.6035, 0.5747], ["O", 0.7939, 0.0454, 0.87], ["O", 0.7115, 0.3537, 0.5431], ["O", 0.3265, 0.0217, 0.4342], ["O", 0.0833, 0.1136, 0.6849], ["O", 0.9065, 0.7362, 0.2352], ["Al", 0.3571, 0.073, 0.7634], ["Y", 0.329, 0.5387, 0.7712], ["O", 0.4049, 0.9589, 0.7967], ["O", 0.3897, 0.1503, 0.8631], ["Y", 0.6962, 0.6928, 0.8095], ["O", 0.7659, 0.5731, 0.663], ["O", 0.0271, 0.8111, 0.6405], ["Y", 0.3565, 0.4894, 0.536], ["Al", 0.0261, 0.9061, 0.7748], ["Y", 0.6514, 0.9649, 0.4645], ["O", 0.3092, 0.5381, 0.6173], ["O", 0.5728, 0.803, 0.3895], ["Al", 0.4836, 0.1818, 0.42], ["Y", 0.2227, 0.4722, 0.3005], ["Y", 0.2319, 0.1502, 0.5002], ["O", 0.928, 0.8794, 0.8352], ["O", 0.1033, 0.5298, 0.8117], ["O", 0.8351, 0.1805, 0.5055], ["O", 0.3341, 0.0411, 0.2492], ["O", 0.0143, 0.0577, 0.4613], ["Al", 0.9473, 0.8766, 0.4803], ["O", 0.1206, 0.4802, 0.3749], ["Al", 0.6161, 0.6762, 0.4186], ["Y", 0.1953, 0.7708, 0.6878], ["O", 0.5958, 0.5173, 0.3927], ["Al", 0.9468, 0.0505, 0.8491], ["O", 0.5493, 0.8017, 0.8135], ["Al", 0.2521, 0.1873, 0.8468], ["Al", 0.0059, 0.7788, 0.5699], ["O", 0.5079, 0.9558, 0.8994], ["O", 0.1144, 0.9134, 0.5239], ["Y", 0.0142, 0.2656, 0.4388], ["O", 0.8743, 0.8385, 0.7336], ["Al", 0.6434, 0.4345, 0.3402], ["O", 0.8567, 0.1182, 0.3768], ["O", 0.8628, 0.6946, 0.3419], ["O", 0.273, 0.3234, 0.8038], ["Al", 0.745, 0.2749, 0.4869], ["Y", 0.9454, 0.3334, 0.7765], ["O", 0.7701, 0.2756, 0.8405], ["Y", 0.3214, 0.6838, 0.4116], ["Al", 0.0364, 0.5539, 0.5011], ["O", 0.2324, 0.3373, 0.4607], ["O", 0.4383, 0.2912, 0.4552], ["O", 0.5389, 0.2906, 0.6342], ["O", 0.6502, 0.1879, 0.4224], ["O", 0.4357, 0.8163, 0.4783], ["Al", 0.7671, 0.6768, 0.281], ["Al", 0.7073, 0.7761, 0.5737], ["O", 0.2627, 0.7837, 0.5963], ["O", 0.6259, 0.5045, 0.2793], ["O", 0.3233, 0.324, 0.69], ["Y", 0.3311, 0.9098, 0.52], ["O", 0.1046, 0.1289, 0.8855], ["O", 0.8586, 0.7867, 0.5423], ["O", 0.1456, 0.6858, 0.4558], ["Y", 0.0267, 0.6618, 0.8355], ["Al", 0.1827, 0.9175, 0.3917], ["Y", 0.8388, 0.4449, 0.6253], ["Y", 0.8456, 0.015, 0.6949], ["O", 0.0848, 0.7866, 0.7622], ["Al", 0.4915, 0.8724, 0.7624], ["Al", 0.1991, 0.6034, 0.5967], ["O", 0.9723, 0.6091, 0.5552], ["O", 0.5598, 0.9704, 0.302], ["O", 0.8196, 0.3281, 0.7067], ["O", 0.7253, 0.8131, 0.2988], ["Y", 0.1258, 0.3261, 0.6403], ["O", 0.4473, 0.5774, 0.45], ["O", 0.2196, 0.8004, 0.3549], ["O", 0.3203, 0.3732, 0.3516], ["O", 0.5074, 0.2444, 0.3495], ["O", 0.3391, 0.0113, 0.695], ["O", 0.6594, 0.1412, 0.6099], ["O", 0.8021, 0.5607, 0.82], ["O", 0.5117, 0.2366, 0.7597], ["O", 0.1528, 0.6159, 0.2559], ["Y", 0.3074, 0.1996, 0.3018], ["O", 0.37, 0.1095, 0.5613], ["O", 0.0671, 0.5338, 0.6468], ["Y", 0.6167, 0.3496, 0.8325], ["O", 0.1861, 0.2794, 0.2535], ["O", 0.7654, 0.8257, 0.6414], ["Al", 0.1656, 0.2274, 0.7447], ["O", 0.9077, 0.4232, 0.4573], ["O", 0.2417, 0.2718, 0.574], ["H", 0.0706, 0.599, 0.2356], ["H", 0.9029, 0.7737, 0.2003], ["H", 0.3734, 0.0722, 0.2131], ["H", 0.1467, 0.2498, 0.2175], ["H", 0.5314, 0.529, 0.8924], ["H", 0.7302, 0.7917, 0.9233], ["H", 0.7652, 0.1935, 0.859], ["H", 0.1608, 0.9031, 0.9054]]}, "structure_after_r2scan": {"lattice_angstrom": [[11.0, 0.0, 0.0], [-5.5, 9.526, 0.0], [0.0, 0.0, 24.451]], "sites_fractional": [["Mo", 0.1736, 0.6591, 0.0666], ["S", 0.8399, 0.326, 0.0017], ["S", 0.8398, 0.3264, 0.1296], ["Mo", 0.3398, 0.9927, 0.0663], ["S", 0.0078, 0.6591, 0.0017], ["S", 0.0065, 0.6591, 0.1294], ["Mo", 0.1733, 0.1598, 0.0654], ["S", 0.8414, 0.827, 0.0022], ["S", 0.8399, 0.8288, 0.1282], ["Mo", 0.3397, 0.4922, 0.0666], ["S", 0.0071, 0.161, 0.0014], ["S", 0.0069, 0.1599, 0.1295], ["Mo", 0.5068, 0.826, 0.0669], ["S", 0.1741, 0.4933, 0.0022], ["S", 0.1727, 0.4915, 0.1303], ["Mo", 0.5072, 0.3267, 0.0654], ["S", 0.1743, 0.9936, 0.0019], ["S", 0.172, 0.9929, 0.1296], ["Mo", 0.6731, 0.6596, 0.0658], ["S", 0.3399, 0.3266, 0.0016], ["S", 0.3408, 0.3252, 0.1297], ["Mo", 0.8403, 0.9945, 0.0653], ["S", 0.5043, 0.6584, 0.0031], ["S", 0.5072, 0.6588, 0.1307], ["Mo", 0.6734, 0.1592, 0.0657], ["S", 0.3402, 0.8253, 0.0032], ["S", 0.3398, 0.8265, 0.1312], ["Mo", 0.8398, 0.4931, 0.0657], ["S", 0.5064, 0.1587, 0.0019], ["S", 0.5077, 0.1606, 0.1294], ["Mo", 0.0073, 0.8263, 0.0656], ["S", 0.6735, 0.4935, 0.0014], ["S", 0.6737, 0.4934, 0.1296], ["Mo", 0.0067, 0.3265, 0.0658], ["S", 0.6724, 0.9917, 0.0023], ["S", 0.6747, 0.994, 0.1301], ["Al", 0.3847, 0.9841, 0.8681], ["O", 0.5394, 0.5899, 0.7415], ["O", 0.1276, 0.3677, 0.7272], ["O", 0.3478, 0.7325, 0.7298], ["O", 0.5377, 0.4933, 0.858], ["Al", 0.5572, 0.2018, 0.5698], ["O", 0.9763, 0.1291, 0.7807], ["O", 0.9026, 0.1569, 0.6206], ["O", 0.1957, 0.0714, 0.7802], ["O", 0.6567, 0.7673, 0.8984], ["Y", 0.9791, 0.5951, 0.3797], ["Al", 0.859, 0.7545, 0.6711], ["O", 0.6374, 0.9949, 0.7247], ["Al", 0.7684, 0.0944, 0.5724], ["Y", 0.6034, 0.1635, 0.6926], ["Al", 0.6241, 0.905, 0.8751], ["O", 0.1488, 0.5041, 0.5343], ["O", 0.3981, 0.6886, 0.3064], ["Al", 0.3973, 0.4071, 0.4183], ["Y", 0.9094, 0.9159, 0.3645], ["Y", 0.5286, 0.4959, 0.661], ["O", 0.2002, 0.8622, 0.8826], ["Y", 0.287, 0.1455, 0.6398], ["O", 0.1453, 0.0224, 0.3461], ["O", 0.7907, 0.409, 0.3421], ["Al", 0.5778, 0.821, 0.3167], ["O", 0.0132, 0.8226, 0.4222], ["O", 0.5604, 0.1024, 0.5076], ["Y", 0.3229, 0.837, 0.2776], ["O", 0.6939, 0.9198, 0.5467], ["O", 0.7742, 0.8142, 0.4428], ["Y", 0.7175, 0.1817, 0.3383], ["O", 0.5648, 0.6037, 0.5744], ["O", 0.7959, 0.0454, 0.8719], ["O", 0.7167, 0.3526, 0.5448], ["O", 0.3226, 0.0216, 0.4344], ["O", 0.0817, 0.1122, 0.6844], ["O", 0.8677, 0.7036, 0.2212], ["Al", 0.3558, 0.0717, 0.7625], ["Y", 0.3236, 0.5357, 0.7684], ["O", 0.4049, 0.9597, 0.7968], ["O", 0.3906, 0.152, 0.8632], ["Y", 0.6942, 0.6931, 0.8086], ["O", 0.7631, 0.5741, 0.6637], ["O", 0.0246, 0.8101, 0.6402], ["Y", 0.3557, 0.4887, 0.536], ["Al", 0.0244, 0.9087, 0.7737], ["Y", 0.6536, 0.9661, 0.462], ["O", 0.3083, 0.5365, 0.618], ["O", 0.5743, 0.8019, 0.3882], ["Al", 0.4845, 0.179, 0.4221], ["Y", 0.224, 0.4718, 0.3007], ["Y", 0.2311, 0.1495, 0.4999], ["O", 0.9289, 0.8791, 0.8352], ["O", 0.0986, 0.5294, 0.8093], ["O", 0.8322, 0.1774, 0.505], ["O", 0.3361, 0.0401, 0.2501], ["O", 0.0133, 0.0566, 0.4605], ["Al", 0.946, 0.8757, 0.4798], ["O", 0.1204, 0.4812, 0.3736], ["Al", 0.6151, 0.6754, 0.4186], ["Y", 0.1946, 0.7712, 0.6871], ["O", 0.5972, 0.518, 0.3926], ["Al", 0.9476, 0.0498, 0.8496], ["O", 0.5512, 0.8045, 0.8137], ["Al", 0.2532, 0.1893, 0.8465], ["Al", 0.0045, 0.7783, 0.5694], ["O", 0.5063, 0.9547, 0.9001], ["O", 0.1127, 0.9126, 0.5233], ["Y", 0.0127, 0.2633, 0.439], ["O", 0.8702, 0.8385, 0.7336], ["Al", 0.6383, 0.4286, 0.3408], ["O", 0.8552, 0.1155, 0.3764], ["O", 0.8763, 0.7038, 0.3356], ["O", 0.2713, 0.3245, 0.8039], ["Al", 0.7436, 0.2738, 0.4867], ["Y", 0.942, 0.3309, 0.7758], ["O", 0.7676, 0.2758, 0.8406], ["Y", 0.3207, 0.6845, 0.4111], ["Al", 0.036, 0.5529, 0.5009], ["O", 0.232, 0.3368, 0.4605], ["O", 0.4401, 0.2922, 0.4558], ["O", 0.5386, 0.2903, 0.6335], ["O", 0.6535, 0.1876, 0.4204], ["O", 0.4373, 0.8215, 0.476], ["Al", 0.762, 0.6708, 0.2794], ["Al", 0.7061, 0.776, 0.5728], ["O", 0.2638, 0.7837, 0.5959], ["O", 0.6215, 0.4988, 0.28], ["O", 0.3218, 0.3239, 0.6911], ["Y", 0.3296, 0.9093, 0.5194], ["O", 0.106, 0.1274, 0.8859], ["O", 0.8568, 0.7848, 0.5417], ["O", 0.1456, 0.6844, 0.4556], ["Y", 0.0257, 0.6636, 0.8332], ["Al", 0.1801, 0.9161, 0.3916], ["Y", 0.8398, 0.4484, 0.6258], ["Y", 0.8436, 0.0163, 0.6946], ["O", 0.0845, 0.7907, 0.7607], ["Al", 0.4906, 0.8726, 0.7627], ["Al", 0.1999, 0.6036, 0.5971], ["O", 0.9732, 0.6096, 0.5549], ["O", 0.5604, 0.9698, 0.3015], ["O", 0.8174, 0.3243, 0.7054], ["O", 0.7257, 0.8112, 0.2967], ["Y", 0.1228, 0.3244, 0.6396], ["O", 0.4463, 0.5774, 0.4497], ["O", 0.219, 0.7999, 0.355], ["O", 0.3206, 0.3728, 0.3518], ["O", 0.5037, 0.2411, 0.3508], ["O", 0.3377, 0.0103, 0.6943], ["O", 0.6461, 0.1262, 0.6081], ["O", 0.8023, 0.5628, 0.8179], ["O", 0.5104, 0.2349, 0.7584], ["O", 0.1538, 0.6154, 0.2553], ["Y", 0.3059, 0.1977, 0.3028], ["O", 0.3674, 0.108, 0.5614], ["O", 0.0678, 0.5357, 0.6472], ["Y", 0.6173, 0.3521, 0.8299], ["O", 0.181, 0.2752, 0.2548], ["O", 0.7652, 0.828, 0.6403], ["Al", 0.1652, 0.2259, 0.7444], ["O", 0.9078, 0.4211, 0.4573], ["O", 0.2409, 0.2714, 0.5741], ["H", 0.0696, 0.5947, 0.2356], ["H", 0.9445, 0.7985, 0.218], ["H", 0.3971, 0.0819, 0.2188], ["H", 0.1369, 0.2409, 0.2198], ["H", 0.536, 0.5342, 0.8927], ["H", 0.7393, 0.7996, 0.9209], ["H", 0.7637, 0.1954, 0.8598], ["H", 0.1557, 0.9114, 0.898]]}, "definitions": "The barrier for holes is the channel's valence edge less the insulator's, and that for electrons is the insulator's conduction edge less the channel's. By our own rule, the glass's valence edge passes over one filled level for every 20 anions, which in oxides usually puts it 0.2 to 0.7 eV under the highest, and with nitrogen can put it further. Its conduction edge passes over up to as many empty levels that are spread over fewer than ten atoms.", "run_times": ["r²SCAN and HSE06 on the channel in our DFT code, 2 runs (3 to 12 atoms): 8 to 30 s each on 16 vCPUs (AMD EPYC, Intel Xeon).", "melt, quench and vibrations of the glass with PET-MAD, 6 runs (110 atoms): 1,494 to 2,301 s each on 4 vCPUs (AMD EPYC).", "r²SCAN relaxation of the glass in our DFT code, 6 runs (110 atoms): 90 to 662 s each on 16 vCPUs (AMD EPYC, Intel Xeon).", "levels of the glass in our DFT code, once with HSE06 and twice with dielectric-dependent PBE0, 6 runs (110 atoms): 173 to 328 s each on 16 vCPUs (AMD EPYC, Intel Xeon).", "melt and quench of the film with PET-MAD, 16 runs (132 atoms): 1,125 to 2,177 s each on 4 vCPUs (AMD EPYC, Intel Xeon).", "relaxation of the sheet on the film with PET-MAD and D3, 16 runs (168 atoms): 234 to 1,370 s each on 4 vCPUs (AMD EPYC, Intel Xeon).", "r²SCAN+rVV10 relaxation of the stack in our DFT code, 16 runs (168 atoms): 54 to 119 s each on 16 vCPUs (AMD EPYC)."]}